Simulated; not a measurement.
{"formula": "Nd2Zn6Ge3", "space_group": "P-62m", "property": "Bader charges", "method": {"name": "r²SCAN, with Bader's analysis of the density", "program": "our DFT code", "known_error": "In our tests on ten compounds of lanthanides with 4f in the core, our DFT code's charge on the lanthanide was 0.03 to 0.08 e higher than VASP's, and no other element's differed by more."}, "notes": ["Sites are numbered by element in the order of the structure's list, and are given only where an element's atoms differ by 0.05 e or more.", "A Bader charge is not an oxidation state: in a salt it's usually smaller, and in an alloy it also counts how the atoms share the space.", "Our own script averages the atoms' charges, and gives any maximum of the density on a bond between two like atoms of a non-metal or metalloid to those atoms.", "Electrons between the atoms, as in an electride, count as an atom's unless the density has a maximum there.", "The remaining notes are on the crystal's structure and ground state.", "Nd is calculated as trivalent, with its 4f electrons held in the core, so their moment and levels are left out. Its PAW file is pslibrary's, regenerated with an added f projector that was set by agreement with VASP."], "structure": {"cell": {"a": 7.597, "c": 4.081}, "sites": [["Nd", "2c", "1/3", "2/3", 0], ["Zn", "3f", 0.1884, 0, 0], ["Zn", "3g", 0.7108, 0, 0.5], ["Ge", "3g", 0.3802, 0, 0.5]], "relaxed_in": "r²SCAN", "starting_structure": "a measured one from the Crystallography Open Database"}, "values": {"mean_charges_e": {"Nd": 1.47, "Zn": 0.03, "Ge": -1.03}, "charges_of_unlike_sites_e": {"Zn1": -0.07, "Zn2": 0.13}, "mean_basin_volumes_Å3": {"Nd": 20.6, "Zn": 15.9, "Ge": 22.5}}, "ground_state": {"method": "r²SCAN", "program": "our DFT code", "energy_above_hull_meV_per_atom": 0, "magnetic_order_without_4f_moments": "none"}, "run_times": {"this_property": ["Our DFT code, r²SCAN single point with Bader charges (11 atoms, 588 k-points): 50 s on 4 vCPUs (AMD EPYC)."]}}